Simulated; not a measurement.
{"conductor": "NiAl (CsCl type)", "boundary": "Σ5 (310)[001] symmetric tilt boundary", "disorientation_deg": 36.9, "guest": "Ru in place of Ni", "series": ["The resistance that guests add to the Σ5 (310)[001] symmetric tilt boundary of NiAl (CsCl type)", "The resistance that Ru adds to conductors' grain boundaries"], "method": "Landauer transmission at zero bias between two semi-infinite perfect crystals, from plane-wave PAW DFT in our DFT code, in r²SCAN, PBEsol and LAK (the meta-GGA of Lebeda, Aschebrock and Kümmel), all on one structure. The junction's potential comes from a slab of 110 atoms, with about 15 Å or more of each crystal, k-points that span 38 Å or more, a Gaussian smearing of 0.1 eV and no search for lower electronic states. Each crystal's potential comes from a bulk run of its own. The plane waves fade out smoothly around 480 eV in r²SCAN, 360 eV in PBEsol and 570 eV in LAK. The conductance per area, G, is averaged over the electrons' energies at 300 K, with the atoms at rest, and is summed over 982 inequivalent k-points in r²SCAN, which the program refined. With G₁ and G₂ the perfect crystals' ballistic conductances, the specific resistance is 1/G − (1/G₁ + 1/G₂)/2, a formula that takes the arriving electrons' directions to be randomised. 1 fΩ m² is 10⁻¹⁵ Ω m². Those sizes and methods are of the cell with 3.86 guests per nm². The clean boundary has the same cutoffs, in its own repeat.", "structure_found_by": "The clean boundary is flat, ordered and at 0 K. 664 trials on interatomic potentials, ranked by the learned potential PET-MAD, proposed its forms, at the crystal's own composition. r²SCAN relaxed the best in a periodic bicrystal, whose boundaries are about 13 Å apart, and this is the lowest that ended soundly, or the simplest that ties with it. It was then set between two perfect crystals at r²SCAN's lattice, which were held at the offset of that bicrystal's grains, and r²SCAN relaxed the 19 Å between them again, in a slab with about 7 Å or more of each. At 1.29 guests per nm², a learned potential proposed the guest's sites, r²SCAN relaxed 4 of them, and the lowest sound one was taken. Each denser cell starts from that site in a smaller repeat, with no new search, so it needn't be the lowest form at its coverage, and whether it would form wasn't calculated. Every cell was relaxed as a bicrystal with guests at one of its two boundaries, whose grains could part and slide, and then between perfect crystals as the clean one was. The guests are an ordered array, and not a random one. The dilute guest had no moment over 0.1 μB, so no cell has spin.", "tests": "On 15 ordered grain boundaries in 11 conductors, 25 Å of each crystal in the slab changed the resistance by at most 0.5%. Relaxing a region about 10 Å thicker around each of those boundaries changed its resistance by at most 2%. As a second code, SIESTA with TBtrans repeated 200 of our smaller ordered boundaries in PBEsol, on the same structures and by the same formula. Of those, 95 had a guest, and 183 were drawn at random. It gave no result on 2 more. Our DFT code's whole resistance differed from SIESTA's by a median 1.3%, and by at most 20%. In seven null tests, in which the guest was the host's own atom in a shaken supercell, the resistance came within 1.5% of the clean boundary's, and our margin for a real change is twice that. Without the refined run, what the guests add in the main method moved by a median 0.2% of the clean boundary's resistance, and by at most 3%, in 51 cells of 19 cases. A null test at copper's coherent twin was then 3.6% off, so without that run the margin is 7% at a boundary that reflects under a tenth.", "lab_check": "We found no usable measurement of what a known amount of an impurity adds to a boundary's resistance. On elemental metals' clean boundaries this method missed its lab check, as in earlier studies, since real polycrystals resisted up to several times as much.", "the_dilute_site": {"about": "In r²SCAN, PBEsol and RPBE, on r²SCAN's structures, scaled to each method's lattice, at a fixed length and at 0 K. A negative energy favours the boundary over the guest's lowest such site in the bulk. In 20 tests, twice the area moved such an energy by about 0.04 eV on average (3 to 6% of the mean size), and by 0.2 eV at most. The lab check above isn't of these energies.", "sort": "in place of Ni", "distance_from_the_boundary's_plane_A": 0.0, "segregation_energy_eV": {"r²SCAN": -0.4, "PBEsol": -0.36, "RPBE": -0.3}}, "by_coverage": [{"guests_per_nm2": 1.29, "guests'_spacing_along_their_rows_and_between_those_A": [8.6, 9.0], "doubts": ["Some of these results are doubtful; see the notes after them."], "results": {"r²SCAN": {"specific_resistance_fOhm_m2": 0.601, "conductance_per_fOhm_m2": 0.6248, "perfect_crystal's_ballistic_conductance_per_fOhm_m2": 1.0, "percent_of_channels_reflected": 37.6, "program's_estimate_of_the_k_sum's_error_in_the_conductance_percent": 0.8}, "PBEsol": {"specific_resistance_fOhm_m2": 0.579, "conductance_per_fOhm_m2": 0.636, "perfect_crystal's_ballistic_conductance_per_fOhm_m2": 1.01, "percent_of_channels_reflected": 36.8, "program's_estimate_of_the_k_sum's_error_in_the_conductance_percent": 0.8}, "LAK": {"specific_resistance_fOhm_m2": 0.627, "conductance_per_fOhm_m2": 0.6139, "perfect_crystal's_ballistic_conductance_per_fOhm_m2": 0.998, "percent_of_channels_reflected": 38.5, "program's_estimate_of_the_k_sum's_error_in_the_conductance_percent": 0.7}}, "clean_boundary's_specific_resistance_fOhm_m2": {"r²SCAN": 0.575, "PBEsol": 0.556, "LAK": 0.595}, "added_resistance_fOhm_m2": {"r²SCAN": 0.027, "PBEsol": 0.023, "LAK": 0.032}, "added_as_percent_of_the_clean": {"r²SCAN": 5, "PBEsol": 4, "LAK": 5}, "agreement": "All 3 methods with a value have it raise the resistance, by 4% to 5%.", "in_r²SCAN": {"guest's_neighbours_within_1.25_times_its_shortest_bonds_A": {"Al": [2.57, 2.57, 2.57, 2.57, 2.59, 2.59, 2.59, 2.59], "Ni": [2.92, 2.92, 3.04, 3.04, 3.09, 3.09]}, "widening_over_the_clean_boundary_A": 0.03, "grains'_slide_from_the_start_A": 0.0, "largest_change_in_a_distance_under_3.5_A_from_the_start_A": 0.01, "guest's_Bader_charge_e": "left out, as the program doubted its basins"}, "notes_on_the_results": {"doubts": ["In r²SCAN and PBEsol and LAK this cell or the clean one lacks the second, refined self-consistent run, so their difference is less sure."]}}, {"guests_per_nm2": 3.86, "guests'_spacing_along_their_rows_and_between_those_A": [2.9, 9.0], "doubts": ["Some of these results are doubtful; see the notes after them."], "results": {"r²SCAN": {"specific_resistance_fOhm_m2": 0.641, "conductance_per_fOhm_m2": 0.6095, "perfect_crystal's_ballistic_conductance_per_fOhm_m2": 1.0, "percent_of_channels_reflected": 39.1, "program's_estimate_of_the_k_sum's_error_in_the_conductance_percent": 0.6}, "PBEsol": {"specific_resistance_fOhm_m2": 0.621, "conductance_per_fOhm_m2": 0.6197, "perfect_crystal's_ballistic_conductance_per_fOhm_m2": 1.01, "percent_of_channels_reflected": 38.5, "program's_estimate_of_the_k_sum's_error_in_the_conductance_percent": 0.6}, "LAK": {"specific_resistance_fOhm_m2": 0.664, "conductance_per_fOhm_m2": 0.6002, "perfect_crystal's_ballistic_conductance_per_fOhm_m2": 0.998, "percent_of_channels_reflected": 39.8, "program's_estimate_of_the_k_sum's_error_in_the_conductance_percent": 0.6}}, "clean_boundary's_specific_resistance_fOhm_m2": {"r²SCAN": 0.575, "PBEsol": 0.556, "LAK": 0.595}, "added_resistance_fOhm_m2": {"r²SCAN": 0.067, "PBEsol": 0.065, "LAK": 0.069}, "added_as_percent_of_the_clean": {"r²SCAN": 12, "PBEsol": 12, "LAK": 12}, "agreement": "All 3 methods with a value have it raise the resistance, by 12%.", "in_r²SCAN": {"guest's_neighbours_within_1.25_times_its_shortest_bonds_A": {"Al": [2.56, 2.56, 2.56, 2.56, 2.57, 2.57, 2.57, 2.57], "Ru": [2.86, 2.86], "Ni": [3.06, 3.06, 3.13, 3.13]}, "widening_over_the_clean_boundary_A": 0.04, "grains'_slide_from_the_start_A": 0.01, "largest_change_in_a_distance_under_3.5_A_from_the_start_A": 0.07, "guest's_Bader_charge_e": "left out, as the program doubted its basins"}, "notes_on_the_results": {"doubts": ["In r²SCAN and PBEsol and LAK this cell or the clean one lacks the second, refined self-consistent run, so their difference is less sure."]}}], "the_boundary": {"about": "In r²SCAN, for the clean boundary in the periodic bicrystal. A bond joins unlike atoms within 3.1 Å. An atom is disturbed if its neighbours lie, as a root mean square, over a tenth of the shortest bond from their places in either grain.", "lattice_constants_A": [2.864, 2.864, 2.864], "energy_J_m2": 1.22, "excess_volume_A3_per_A2": 0.39, "repeat's_area_A2": 25.9, "the_boundary's_plane_is": "a mirror", "disturbed_atoms_per_nm2": 38.6, "net_bonds_missing_per_nm2": 15.4, "shortest_distances_A": {"bicrystal": {"Al–Al": 2.55, "Al–Ni": 2.41, "Ni–Ni": 2.36}, "bulk": {"Al–Al": 2.86, "Al–Ni": 2.48, "Ni–Ni": 2.86}}}, "structure_at_3.86_guests_per_nm2": {"guest's_place_among_the_atoms_between_counted_from_0": 21, "repeat_in_the_plane_A": [[2.8638, 0.0, 0.0], [0.0, 9.056, 0.0]], "lower_crystal": {"fills_the_heights_below_A": 3.375, "vectors_A": [[2.8638, 0.0, 0.0], [0.0, 9.056, 0.0], [0.0, -2.7168, 0.9056]], "atoms_A": [["Ni", 0.001, 5.435, 4.733], ["Al", 1.433, 4.529, 6.544]]}, "atoms_between_A": [["Al", 1.433, 3.618, 3.835], ["Ni", 0.001, 8.15, 3.814], ["Al", 1.433, 0.908, 4.737], ["Ni", 0.001, 5.435, 4.722], ["Al", 1.433, 7.254, 5.637], ["Ni", 0.001, 2.715, 5.656], ["Al", 1.433, 4.538, 6.545], ["Ni", 0.001, 0.015, 6.555], ["Ni", 0.001, 6.359, 7.451], ["Al", 1.433, 1.811, 7.474], ["Al", 1.433, 8.175, 8.351], ["Ni", 0.001, 3.627, 8.361], ["Al", 1.433, 5.431, 9.252], ["Ni", 0.001, 0.898, 9.324], ["Ni", 0.001, 7.296, 10.125], ["Al", 1.433, 2.723, 10.165], ["Ni", 0.001, 4.479, 11.098], ["Al", 1.433, 0.017, 11.223], ["Al", 1.433, 6.347, 11.821], ["Ni", 0.001, 1.882, 11.904], ["Al", 1.433, 3.635, 13.095], ["Ru", 0.001, 8.049, 13.095], ["Ni", 0.001, 1.882, 14.286], ["Al", 1.433, 6.347, 14.369], ["Al", 1.433, 0.018, 14.967], ["Ni", 0.001, 4.479, 15.093], ["Al", 1.433, 2.723, 16.026], ["Ni", 0.001, 7.296, 16.066], ["Ni", 0.001, 0.898, 16.866], ["Al", 1.433, 5.431, 16.938], ["Ni", 0.001, 3.627, 17.829], ["Al", 1.433, 8.175, 17.839], ["Al", 1.433, 1.811, 18.716], ["Ni", 0.001, 6.359, 18.74], ["Ni", 0.001, 0.015, 19.636], ["Al", 1.433, 4.538, 19.645], ["Al", 1.433, 7.254, 20.554], ["Ni", 0.001, 2.715, 20.534], ["Al", 1.433, 0.908, 21.453], ["Ni", 0.001, 5.435, 21.468], ["Al", 1.433, 3.619, 22.355], ["Ni", 0.001, 8.15, 22.376]], "upper_crystal": {"fills_the_heights_above_A": 22.816, "vectors_A": [[-2.8638, 0.0, 0.0], [0.0, -9.056, 0.0], [0.0, 2.7168, 0.9056]], "atoms_A": [["Ni", 2.865, 3.624, 17.835], ["Al", 1.433, 4.529, 19.646]]}}, "run_times": ["r²SCAN relaxation between two leads, in our DFT code (74 atoms): 13 s on one H200.", "r²SCAN relaxation of a bicrystal and its third vector, in our DFT code (168 atoms): 92 s on 32 vCPUs (AMD EPYC).", "r²SCAN relaxation of a bicrystal and its third vector, in our DFT code (168 atoms): 9 s on one H200.", "r²SCAN relaxation between two leads, in our DFT code (222 atoms): 250 s on 32 vCPUs (AMD EPYC).", "r²SCAN transmission in our DFT code (330 atoms): 387 s on one H100.", "PBEsol transmission in our DFT code (330 atoms): 362 s on one H100.", "LAK transmission in our DFT code (330 atoms): 473 s on one H100.", "r²SCAN transmission in our DFT code, 2 runs (110 atoms): 701 to 833 s each on 32 vCPUs (AMD EPYC, Intel Xeon).", "PBEsol transmission in our DFT code, 2 runs (110 atoms): 634 to 872 s each on 32 vCPUs (AMD EPYC, Intel Xeon).", "LAK transmission in our DFT code, 2 runs (110 atoms): 536 to 1,747 s each on 32 vCPUs (AMD EPYC).", "r²SCAN relaxation of a bicrystal and its third vector, in our DFT code, 2 runs (56 atoms): 21 to 88 s each on 16 vCPUs (AMD EPYC, Intel Xeon 6975P-C).", "r²SCAN relaxation between two leads, in our DFT code (74 atoms): 11 s on one H100."]}